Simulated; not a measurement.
{"formula": "Sb2S3", "space_group": "C2/m", "property": "self-trapping of a carrier as a small polaron", "of": {"carrier": "hole"}, "method": {"name": "r²SCAN+rVV10 supercell at one k-point, searched from several distortions in PBEsol, with the carrier's self-interaction avoided by taking its energy from an orbital of the distorted, neutral cell and its forces from a run with a twentieth of it", "program": "VASP 6.6.1, with our DFT code for the permittivities", "known_error": "In 34 cases in oxides and halides, of which only three were free holes, it agreed with measurement on whether a carrier traps itself."}, "notes": ["Only a few of the crystal's bonds and sites were distorted, so a trap elsewhere isn't ruled out.", "The values leave out spin–orbit coupling.", "The remaining notes are on the crystal's structure and ground state.", "The gap in r²SCAN+rVV10 is typically 20 to 30% too narrow, by our tests."], "caution": "The crystal's structure or ground state is in some doubt; see the notes after the results.", "structure": {"cell": {"a": 14.374, "b": 3.793, "c": 9.482, "beta": 97.82}, "sites": [["Sb", "4i", 0.0068, 0, 0.2928], ["Sb", "4i", 0.2461, 0, 0.6832], ["S", "4i", 0.1509, 0, 0.1715], ["S", "4i", 0.3533, 0, 0.5034], ["S", "4i", 0.4301, 0, 0.1468]], "relaxed_in": "r²SCAN+rVV10", "starting_structure": "a guess, made by putting other elements into another crystal's structure, and relaxing or resizing it with learned potentials"}, "values": {"trapping_energy_eV": 0.0}, "ground_state": {"method": "r²SCAN+rVV10", "program": "our DFT code", "energy_above_hull_meV_per_atom": 41, "magnetic_order": "none"}, "notes_on_the_results": {"notes": ["The supercell has 50 atoms, and its images lie 9.5 Å apart. In that cell, at one mean-value k-point, away from Γ, VASP relaxed six starting distortions with PBEsol, in which none bound the hole, and then the likeliest of them with r²SCAN+rVV10. In r²SCAN+rVV10, at that k-point, the undistorted cell's highest filled orbital is 80% on S and 20% on Sb, counting only what lies within spheres about the atoms.", "No self-trapped hole was found. From the likeliest starting structure it spread too far to count as localised in both functionals, even when the forces that it exerts on the atoms were artificially increased. So the trapping energy is given as 0. A large polaron, wider than the cell, isn't ruled out.", "A starting distortion around a single atom was calculated for S and Sb. A lower state may have been missed, since the starting structures covered two of the three sites of S.", "The remaining notes are on the crystal's structure and ground state.", "Started from a learned potential's guess instead, DFT relaxes the crystal into another form, with space group C2/m and 24.91 Å³ per atom, which is 13 meV per atom lower.", "The crystal lies 41 meV per atom above another structure of this formula, one from the Materials Project in space group Pnma."]}, "run_times": {"this_property": ["Our DFT code, r²SCAN single point, 2 runs (10 atoms): 8 s (40 k-points) and 14 s (144 k-points) on 4 vCPUs (AMD EPYC).", "Our DFT code, r²SCAN single point with band energies (10 atoms, 40 k-points, bands at 98 k-points): 8 s on 16 vCPUs (AMD EPYC).", "Our DFT code, r²SCAN single point with band energies, 3 runs (10 atoms, 40 k-points): from 8 s (bands at 10 k-points) to 13 s (bands at 65 k-points) on 4 vCPUs (AMD EPYC), summing to 34 s.", "Our DFT code, r²SCAN DFPT Γ-point phonons, permittivity and Born charges with their ground state (10 atoms, 108 k-points, further k-points of its own for the field's response): 50 s on 16 vCPUs (AMD EPYC).", "Our DFT code, r²SCAN DFPT Γ-point phonons with their ground state (10 atoms, 432 k-points): 79 s on 16 vCPUs (AMD EPYC).", "pydefect, finite-size charge corrections: 5 s on 4 vCPUs (AMD EPYC)."]}}